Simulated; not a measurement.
{"formula": "Pd13Sb2", "space_group": "P-1", "property": "relaxed structure and formation energy", "method": {"name": "r²SCAN", "program": "dft", "known_error": "On alloys and other crystals with few anions or none in our tests, it missed measured formation enthalpies by 0.05 eV per atom and volumes by 1.5% on average. Its competing phases and elements may have used any of our builds. Put on one zero, their energies agreed within 0.13 meV per atom in nine of ten, but about one magnetic run in fifty ended in another state."}, "notes": ["A learned potential took the relaxation's first steps, and DFT finished it. No distortion of lower symmetry was looked for, except any that an order of spins or orbitals brings, so the crystal may be unstable against one.", "The values with spin–orbit coupling rest on a further run, with no atom moved. All the others leave it out.", "The hull is built from a list of measured and predicted phases of these elements, in the same method. Most of those were relaxed by a learned potential and then loosely by DFT, which in a few left the potential's cell as it was.", "In our tests the cohesive energies of 22 transition metals missed by 0.4 eV per atom on average, and a compound carries its elements' errors in proportion.", "The states at the Fermi level are averaged over about 0.1 eV.", "A label such as Pd1 counts that element's sites, in the structure's order.", "The formation energy is relative to fcc Pd (ferromagnetic in r²SCAN, unlike the real metal; the moments lower that metal by about 10 meV per Pd atom) and rhombohedral Sb."], "structure": {"cell": {"a": 4.819, "b": 6.225, "c": 8.418, "alpha": 102.27, "beta": 105.57, "gamma": 97.68}, "sites": [["Pd", "1a", 0, 0, 0], ["Pd", "2i", 0.0018, 0.0033, 0.3324], ["Pd", "2i", 0.1986, 0.3965, 0.6003], ["Pd", "2i", 0.2012, 0.3989, 0.9336], ["Pd", "2i", 0.4026, 0.8009, 0.8666], ["Pd", "2i", 0.3993, 0.799, 0.2007], ["Pd", "2i", 0.3997, 0.8007, 0.5334], ["Sb", "2i", 0.1958, 0.4001, 0.2638]], "relaxed_in": "r²SCAN", "before_relaxation": {"source": "a guess, made by putting other elements into another crystal's structure, and relaxing or resizing it with learned potentials", "space_group": "P-1", "cell": {"a": 4.825, "b": 6.274, "c": 8.392, "alpha": 102.41, "beta": 106.05, "gamma": 97.77}, "sites": [["Pd", "1a", 0, 0, 0], ["Pd", "2i", 0.0002, 0.0026, 0.333], ["Pd", "2i", 0.1983, 0.3957, 0.5984], ["Pd", "2i", 0.2014, 0.3974, 0.934], ["Pd", "2i", 0.398, 0.8001, 0.8658], ["Pd", "2i", 0.3999, 0.7997, 0.201], ["Pd", "2i", 0.4015, 0.8012, 0.5343], ["Sb", "2i", 0.1955, 0.401, 0.2621]]}}, "values": {"formation_energy_eV_per_atom": -0.256, "energy_above_hull_meV_per_atom": 0, "cohesive_energy_eV_per_atom": 4.15, "band_gap_eV": 0.0, "states_at_fermi_level_per_eV_per_atom": 0.57, "unenhanced_sommerfeld_coefficient_mJ_per_K2_per_mol_of_atoms": 1.35, "density_g_per_cm3": 11.61, "volume_Å3_per_atom": 15.52, "magnetic_order": "none", "formation_energy_with_spin_orbit_eV_per_atom": -0.252, "band_gap_with_spin_orbit_eV": 0.0, "states_at_fermi_level_with_spin_orbit_per_eV_per_atom": 0.57, "dimensions_of_bonding": 3, "is_polar": false, "nearest_neighbours_Å": {"Pd–Sb": 2.75, "Pd–Pd": 2.77}, "neighbours": {"Pd1, Pd4, Pd5 and Pd7": "10 Pd at 2.77 to 2.84 Å and 2 Sb at 2.78 to 2.84 Å [cuboctahedron]", "Pd2 and Pd6": "1 Sb at 2.75 to 2.76 Å and 11 Pd at 2.77 to 2.84 Å [cuboctahedron]", "Pd3": "9 Pd at 2.77 to 2.84 Å and 3 Sb (1 at 2.78 and 2 at 2.83 Å) [cuboctahedron]", "Sb": "12 Pd at 2.75 to 2.84 Å [cuboctahedron]"}, "lowest_mixture_of_other_formulas": [{"formula": "Pd8Sb", "space_group": "I4/mmm", "share_of_atoms": 0.6, "formation_energy_eV_per_atom": -0.212, "structure_is_from": "Alexandria"}, {"formula": "Pd5Sb", "space_group": "C2/m", "share_of_atoms": 0.4, "formation_energy_eV_per_atom": -0.315, "structure_is_by_analogy": true}], "energy_above_that_mixture_meV_per_atom": -3}, "notes_on_the_results": {"notes": ["Another structure of this formula, one from Alexandria in space group P-1 too but with its atoms arranged differently, lies 21 meV per atom above the crystal.", "The relaxed crystal is itself among the listed phases, one built by analogy with a form of Pd₁₃Sn₂.", "No lower state came from starting with parallel spins."]}, "run_times": {"relaxation_and_ground_state": ["The learned potential PET-MAD, first guess at the structure, which DFT may not use (15 atoms): 14 s on 4 vCPUs (AMD EPYC).", "r²SCAN single point, 5 runs (15 atoms): from 11 s (45 k-points, spin-polarised) to 36 s (420 k-points) on 16 vCPUs (AMD EPYC), summing to 99 s.", "r²SCAN relaxation (15 atoms, 168 k-points, 5 steps): 27 s on 16 vCPUs (AMD EPYC).", "r²SCAN single point with band energies (15 atoms, 216 k-points, bands at 524 k-points): 24 s on 16 vCPUs (AMD EPYC).", "r²SCAN single point with density of states (15 atoms, 84 k-points, 672-point k-mesh for the density of states): 29 s on 16 vCPUs (AMD EPYC).", "r²SCAN+SOC single point with density of states (15 atoms, 84 k-points, 672-point k-mesh for the density of states): 2.1 min on 16 vCPUs (AMD EPYC).", "Together these used 82 vCPU-minutes."]}}